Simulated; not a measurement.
{"formula": "CaNi4Ga2", "space_group": "P4_2/mnm", "property": "orbital make-up of the electronic states", "method": {"name": "r²SCAN, with Löwdin's projections of the states", "program": "our DFT code", "known_error": "In our tests on 61 crystals, our DFT code and VASP agreed within 0.05 eV on a centre and 1 point on a share nine times in ten, but another choice of orbitals often changes a share by 10 to 60% of itself, and typically moves a centre by 0.1 eV, or by 0.3 for an early metal's d and 0.7 for a metal's p."}, "notes": ["Our DFT code projects the states on free atoms' orbitals, made orthogonal by Löwdin's method, and our own script averages over energy, so counts and shares are approximate.", "A shell's centre is the mean energy of the middle 80% of its filled states, over all its element's atoms, and its marks are the means around their 10% and 90% points. Its count includes its share of the bonds, so a formally empty shell has one too.", "Energies are from the Fermi level, and states are counted down to −12 eV, or −17 for Ga 4s and Ga 4p. A shell may have gaps between its marks, so its centre is a mean and needn't be a level. Weight in a distant band can pull a mark far out, and the centre too.", "Densities of states are of both spins, and are converged to about 5%, except beside narrow peaks and in dips. Those at the Fermi level are averaged over about 0.1 eV, so beside a steep edge they take in its tail.", "The rest of the states lies in shells that aren't named, such as most elements' outer s, or in no orbital, as between the atoms. Most metals' empty p shells aren't projected on, so their neighbours' counts and shares take in part of that weight.", "The empty d shell of Ca is projected on for the shares, and not for the counts.", "The d shell of Ca is wide enough to take in part of the neighbours' states, so its weight at the Fermi level can be too high."], "structure": {"cell": {"a": 7.215, "c": 3.772}, "sites": [["Ca", "2a", 0, 0, 0], ["Ni", "8i", 0.1441, 0.5884, 0], ["Ga", "4f", 0.2766, 0.2766, 0]], "relaxed_in": "r²SCAN", "starting_structure": "a calculated one from the Alexandria database"}, "values": {"filled_shells": {"Ni 3d": {"electrons_per_atom": 8.9, "centre_eV": -1.81, "lower_mark_eV": -3.3, "upper_mark_eV": -0.7}, "Ga 4s": {"electrons_per_atom": 1.4, "centre_eV": -6.97, "lower_mark_eV": -8.6, "upper_mark_eV": -2.9}, "Ga 4p": {"electrons_per_atom": 2.6, "centre_eV": -3.06, "lower_mark_eV": -5.6, "upper_mark_eV": -0.9}}, "states_at_the_fermi_level_per_eV_per_atom": 0.58, "mean_states_per_eV_per_atom_in_ranges_from_the_fermi_level": {"−1.5 to 0 eV": 1.52, "−0.3 to 0 eV": 0.62, "0 to 0.3 eV": 0.52, "0 to 1.5 eV": 0.49}, "shares_at_the_fermi_level_percent": {"Ni 3d": 68, "Ga 4p": 16, "Ca 3d": 6, "Ga 4s": 4, "the rest": 7}, "states_at_the_fermi_level_per_eV_per_atom_of_its_element": {"Ca 3d": 0.23, "Ni 3d": 0.68, "Ga 4s": 0.081, "Ga 4p": 0.32}}, "ground_state": {"method": "r²SCAN", "program": "our DFT code", "energy_above_hull_meV_per_atom": 54, "magnetic_order": "none"}, "notes_on_the_results": {"notes": ["Within 1.5 eV of the Fermi level the density of states, per eV and atom and averaged over about 0.1 eV, is highest (2.73) at the lower end of that range. Within 1.5 eV of the Fermi level it is lowest (0.35) at the upper end of that range."]}, "run_times": {"this_property": ["Our DFT code, r²SCAN single point with density of states, 2 runs (14 atoms, 250 k-points, 1,377-point k-mesh for the density of states): 31 to 50 s each on 16 vCPUs (Intel Xeon).", "Of these, the runs added for the analysis of the shells (methods run: r²SCAN) used 8.3 vCPU-minutes.", "Of these, the runs added for the analysis of the Fermi level (methods run: r²SCAN) used 13 vCPU-minutes.", "A calculation may also rest on runs that weren't added for it."]}}